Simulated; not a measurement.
{"formula": "Ti3Mn2", "space_group": "P4/mmm", "property": "Bader charges", "method": {"name": "r²SCAN, with Bader's analysis of the density", "program": "our DFT code", "known_error": "In our tests on over 100 crystals, our DFT code's and VASP's mean charges of an element differed by 0.01 e in the median, and by about 0.3 e at most, in perchlorates, where our DFT code's match a calculation with all the electrons."}, "notes": ["Sites are numbered by element in the order of the structure's list, and are given only where an element's atoms differ by 0.05 e or more.", "A Bader charge is not an oxidation state: in a salt it's usually smaller, and in an alloy it also counts how the atoms share the space.", "Our own script averages the atoms' charges, and gives any maximum of the density on a bond between two like atoms of a non-metal or metalloid to those atoms.", "Electrons between the atoms, as in an electride, count as an atom's unless the density has a maximum there.", "The remaining notes are on the crystal's structure and ground state.", "r²SCAN can give a metal moments that are too large, or that the real one lacks, and can choose the wrong order."], "values": {"mean_charges_e": {"Ti": 0.8, "Mn": -1.2}, "charges_of_unlike_sites_e": {"Ti1": 1.08, "Ti2": -0.01, "Ti3": 1.11, "Ti4": 0.75, "Mn1": -1.07, "Mn2": -1.33}, "mean_basin_volumes_Å3": {"Ti": 12.4, "Mn": 17.5}}, "structure": {"cell": {"a": 3.023, "c": 15.771}, "sites": [["Ti", "1a", 0, 0, 0], ["Ti", "1d", 0.5, 0.5, 0.5], ["Ti", "2g", 0, 0, 0.1947], ["Ti", "2g", 0, 0, 0.3788], ["Mn", "2h", 0.5, 0.5, 0.0956], ["Mn", "2h", 0.5, 0.5, 0.2882]], "relaxed_in": "r²SCAN", "starting_structure": "a calculated one from the Alexandria database"}, "ground_state": {"method": "r²SCAN", "program": "our DFT code", "energy_above_hull_meV_per_atom": 25, "magnetic_order": "ferrimagnetic"}, "run_times": {"this_property": ["Our DFT code, r²SCAN single point with Bader charges (10 atoms, 576 k-points, spin-polarised): 92 s on 4 vCPUs (AMD EPYC)."]}}